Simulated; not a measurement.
{"formula": "NbPt5Zn", "space_group": "P4/mmm", "property": "orbital make-up of the electronic states", "method": {"name": "r²SCAN, with Löwdin's projections of the states", "program": "our DFT code", "known_error": "In our tests on 61 crystals, our DFT code and VASP agreed within 0.05 eV on a centre and 1 point on a share nine times in ten, but another choice of orbitals often changes a share by 10 to 60% of itself, and typically moves a centre by 0.1 eV, or by 0.3 for an early metal's d and 0.7 for a metal's p."}, "notes": ["Our DFT code projects the states on free atoms' orbitals, made orthogonal by Löwdin's method, and our own script averages over energy, so counts and shares are approximate.", "A shell's centre is the mean energy of the middle 80% of its filled states, over all its element's atoms, and its marks are the means around their 10% and 90% points. Its count includes its share of the bonds, so a formally empty shell has one too.", "In our tests against measurement (in arXiv:1505.05245 and arXiv:2007.11150), r²SCAN put the d states of Zn and Cd 1.6 to 3.2 eV too high.", "Energies are from the Fermi level, and states are counted down to −12 eV, or −17 for Nb 4d and Zn 3d. A shell may have gaps between its marks, so its centre is a mean and needn't be a level. Weight in a distant band can pull a mark far out, and the centre too.", "Densities of states are of both spins, and are converged to about 5%, except beside narrow peaks and in dips. Those at the Fermi level are averaged over about 0.1 eV, so beside a steep edge they take in its tail.", "The rest of the states lies in shells that aren't named, such as most elements' outer s, or in no orbital, as between the atoms. Most metals' empty p shells aren't projected on, so their neighbours' counts and shares take in part of that weight.", "These states are calculated without spin–orbit coupling, which would split Pt 5d."], "structure": {"cell": {"a": 3.972, "c": 7.069}, "sites": [["Nb", "1a", 0, 0, 0], ["Pt", "1c", 0.5, 0.5, 0], ["Pt", "4i", 0, 0.5, 0.2723], ["Zn", "1d", 0.5, 0.5, 0.5]], "relaxed_in": "r²SCAN", "starting_structure": "a calculated one from the Alexandria database"}, "values": {"filled_shells": {"Nb 4d": {"electrons_per_atom": 4.0, "centre_eV": -3.72, "lower_mark_eV": -6.2, "upper_mark_eV": -0.9}, "Pt 5d": {"electrons_per_atom": 9.0, "centre_eV": -3.39, "lower_mark_eV": -5.9, "upper_mark_eV": -1.1}, "Zn 3d": {"electrons_per_atom": 9.9, "centre_eV": -6.94, "lower_mark_eV": -7.3, "upper_mark_eV": -5.4}}, "states_at_the_fermi_level_per_eV_per_atom": 0.33, "mean_states_per_eV_per_atom_in_ranges_from_the_fermi_level": {"−1.5 to 0 eV": 0.8, "−0.3 to 0 eV": 0.58, "0 to 0.3 eV": 0.22, "0 to 1.5 eV": 0.44}, "shares_at_the_fermi_level_percent": {"Pt 5d": 74, "Nb 4d": 10, "Zn 3d": 1, "the rest": 16}, "states_at_the_fermi_level_per_eV_per_atom_of_its_element": {"Nb 4d": 0.22, "Pt 5d": 0.34, "Zn 3d": 0.013}}, "ground_state": {"method": "r²SCAN", "program": "our DFT code", "energy_above_hull_meV_per_atom": 57, "magnetic_order": "none"}, "notes_on_the_results": {"notes": ["Within 1.5 eV of the Fermi level the density of states, per eV and atom and averaged over about 0.1 eV, is highest (1.33) at +1.45 eV. Within 1.5 eV of the Fermi level it is lowest (0.16) at +0.40 eV."]}, "run_times": {"this_property": ["Our DFT code, r²SCAN single point with density of states (7 atoms, 405 k-points, 2,890-point k-mesh for the density of states): 32 s on 4 vCPUs (AMD EPYC)."]}}